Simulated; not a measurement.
{"formula": "PtP2", "space_group": "Pnnm", "property": "lattice thermal conductivity", "of": {"temperature_K": 600}, "method": {"name": "the phonons' Boltzmann equation with three-phonon, four-phonon and isotope scattering, and wave-like tunnelling between branches, on forces from r²SCAN", "program": "The DFT code, phono3py 4.13 and FourPhonon 1.3, with our own scripts for the force constants", "known_error": "In our test of r²SCAN near 300 K on 44 crystals that are bonded in three dimensions, it lay typically 13% above single crystals' measured values and 50% above polycrystals', and one in ten was off by a factor of 2."}, "notes": ["The conductivity is a mean over directions, for the perfect lattice as it is at 0 K, whether or not that survives to this temperature.", "The force constants were fitted to the forces in 156 randomly displaced supercells, with Born charges found by perturbation theory with r²SCAN.", "The strongest bonds set the cubic forces' share, which says little of a loosely held atom.", "The carriers' medians are weighted by the heat that each mode carries, and that of the free path needn't be the product of the other two. These medians follow whichever modes still carry the heat, so more scattering can raise them.", "Branches are counted from the lowest at each wavevector.", "The phonons' mesh has 2,145 wavevectors, and a listed mode's share of the heat is that of all its equivalent wavevectors together. The modes nearest Γ also stand for the longer waves that the mesh misses, so their shares, and those of the lowest frequencies, depend on the mesh.", "The grains' walls are taken to scatter every phonon. The values by axis within one grain include tunnelling.", "Wavevectors q are in the reciprocal axes of the conventional cell.", "The values leave out spin–orbit coupling."], "caution": "The crystal's structure or ground state is in some doubt; see the notes after the results.", "structure": {"cell": {"a": 4.542, "b": 5.733, "c": 3.701}, "sites": [["Pt", "2a", 0, 0, 0], ["P", "4g", 0.1938, 0.386, 0]], "relaxed_in": "r²SCAN", "starting_structure": "a calculated one from the Alexandria database"}, "values": {"conductivity_W_per_m_K": 35, "conductivity_by_axis_W_per_m_K": {"a": 30, "b": 32, "c": 42}, "isotopically_pure_conductivity_W_per_m_K": 35, "conductivity_in_100_nm_grains_W_per_m_K": 16, "conductivity_by_axis_within_one_100_nm_grain_W_per_m_K": {"a": 13, "b": 15, "c": 21}, "frequency_below_which_heat_is_carried_in_100_nm_grains_cm-1": {"50%": 114, "90%": 267}, "percent_of_heat_by_the_lowest_three_branches_in_100_nm_grains": 72, "lattice_thermal_diffusivity_mm2_per_s": 14, "isochoric_heat_capacity_MJ_per_m3_K": 2.45, "heat_carriers": {"median_free_path_nm": 110, "median_speed_km_per_s": 3.1, "median_lifetime_ps": 32, "percent_of_heat_capacity_that_carries_half_the_heat": 2.2}, "frequency_below_which_heat_is_carried_cm-1": {"50%": 88, "90%": 148}, "percent_of_heat_by_frequency_cm-1": {"0 to 50": 21, "50 to 100": 37, "100 to 150": 32, "150 to 200": 4, "200 to 250": 0, "250 to 300": 1, "over 300": 4}, "percent_of_heat_by_branch": {"1": 37, "2": 21, "3": 26, "4": 6, "5": 4, "6": 1, "7 to 18": 5}, "modes_that_carry_the_most_heat": [{"branch": 3, "at": "q = (1/13, 0, 0)", "equivalent_wavevectors": 2, "frequency_cm-1": 32, "speed_km_per_s": 5.5, "lifetime_ps": 330, "percent_of_heat": 2.2}, {"branch": 1, "at": "q = (1/13, 0, 1/15)", "equivalent_wavevectors": 4, "frequency_cm-1": 24, "speed_km_per_s": 2.9, "lifetime_ps": 460, "percent_of_heat": 1.5}, {"branch": 1, "at": "q = (1/13, 1/11, 1/15)", "equivalent_wavevectors": 8, "frequency_cm-1": 29, "speed_km_per_s": 3.2, "lifetime_ps": 210, "percent_of_heat": 1.5}, {"branch": 3, "at": "q = (0, 0, 1/15)", "equivalent_wavevectors": 2, "frequency_cm-1": 37, "speed_km_per_s": 6.0, "lifetime_ps": 160, "percent_of_heat": 1.4}, {"branch": 3, "at": "q = (0, 1/11, 1/15)", "equivalent_wavevectors": 4, "frequency_cm-1": 46, "speed_km_per_s": 5.6, "lifetime_ps": 100, "percent_of_heat": 1.2}, {"branch": 1, "at": "q = (0, 1/11, 0)", "equivalent_wavevectors": 2, "frequency_cm-1": 16, "speed_km_per_s": 3.0, "lifetime_ps": 670, "percent_of_heat": 1.2}, {"branch": 3, "at": "q = (1/13, 1/11, 1/15)", "equivalent_wavevectors": 8, "frequency_cm-1": 60, "speed_km_per_s": 5.8, "lifetime_ps": 43, "percent_of_heat": 1.0}, {"branch": 1, "at": "q = (0, 0, 1/15)", "equivalent_wavevectors": 2, "frequency_cm-1": 18, "speed_km_per_s": 3.0, "lifetime_ps": 400, "percent_of_heat": 0.9}], "heat_capacity_weighted_anharmonic_linewidth_percent_of_frequency": 0.44, "cubic_forces_at_classical_thermal_displacements_percent_of_harmonic": 15, "four_phonon_percent_of_heat_carrying_phonons_scattering": 6, "tunnelling_percent_of_conductivity": 0}, "ground_state": {"method": "r²SCAN", "program": "dft", "energy_above_hull_meV_per_atom": 40, "magnetic_order": "none"}, "notes_on_the_results": {"notes": ["The conductivity would be 7% higher without four-phonon scattering, and 3% lower in the relaxation-time approximation.", "Our own correction for the longest sound waves, which phono3py's mesh samples poorly, gives 7% of the conductivity.", "By the fitted force constants, the lowest optical mode at Γ is 121 cm⁻¹, moving the atoms mostly along c, with 92% of its kinetic energy on Pt; and the lowest mode of the waves that double the cell, at q = (0, 1/2, 0), is 85 cm⁻¹, moving the atoms mostly along c, with 82% of its kinetic energy on Pt and 18% on P. A mode can be low because its atoms are heavy, so these shares needn't show which atom is held most loosely.", "A separate calculation of its harmonic spectrum, by frozen waves, found no imaginary mode at its own wavevectors.", "The remaining notes are on the crystal's structure and ground state.", "The crystal lies 40 meV per atom above another structure of this formula, a measured one (COD 9015002) in space group Pa-3.", "In r²SCAN, a gap as narrow as this crystal's is often half the real one, or less."]}, "run_times": {"this_property": ["Drawing of randomly displaced supercells: 1 s on 4 vCPUs (Intel Xeon).", "r²SCAN single point, 160 runs: from 5 s (18 atoms, 60 k-points) to 28 s (30 atoms, 70 k-points) on 16 vCPUs, summing to 32 min.", "r²SCAN DFPT permittivity and Born charges with their ground state (6 atoms, 240 k-points, 960-point k-mesh for the density and further k-points of its own for the field's response): 39 s on 16 vCPUs (AMD EPYC).", "phono3py and FourPhonon, phonon Boltzmann transport with three-phonon scattering and randomly sampled four-phonon processes, after a fit of force constants to given forces (6 atoms, 2,145 three-phonon q-points): 4.0 min on 16 vCPUs (AMD EPYC).", "Together these used 9.8 vCPU-hours."]}}